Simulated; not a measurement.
{"material": "amorphous C₉₁H₉ at 3.035 g/cm³", "family": "covalent amorphous films", "design": {"base": "C", "second": "H", "second_percent": 9, "third": null, "third_percent": 0, "fourth": null, "fourth_percent": 0, "packing": 92}, "nominal_atomic_percent": {"C": 91.0, "H": 9.0}, "method": "One cell of this glass, which learned potentials quenched from the melt and DFT then relaxed. One cell's values scatter about the glass's. Springs hindered gas molecules from forming while it was hot, and where there is Si they also hinder any O from bonding to C or H. The density is an input. So fast a quench leaves far more dangling bonds than a real film has, and the composition may really crystallise or unmix. VASP then calculated the cells in r²SCAN+rVV10 at one k-point, without spin. A cell counts as relaxed if no force is over 0.15 eV/Å. A learned potential proposes how the ions follow a strain or a field, and directions in which it slides are pinned. That can leave one cell's modulus a fifth too high. The moduli are Voigt's averages, an upper bound. Neighbours are counted within 0.4 Å of the sum of their covalent radii but not across four-membered rings, and their means are over the atoms other than hydrogen. The mean bond length averages each kind of bond's median, and leaves out bonds to hydrogen. The formation energy is from the elements' crystals and molecules, whose runs had their own cutoff and k-meshes, with no correction. The electrons' responses are plain r²SCAN's. The spectrum is of independent electrons on a finer mesh, with the empty bands raised by HSE06's shift. The index is at 633 nm, from ε∞ in a finite field, with that spectrum's dispersion. A defect's absorption can pull a cell's index below √ε∞.", "check_against_measurements": {"summary": "Against measurements on deposited films, at their measured densities, this method's mean error, and its root-mean-square error in a change, were: Young's modulus 15% high and 31% (9 cases, and 4 with no value); index 31% high and 76% (10 cases, and 7 with no value); dielectric constant κ 4% low and 23% (13 cases, and 1 with no value). Over amorphous materials of all sorts, they were 1% high and 2% for 50 bond lengths, and 1% high and 13% for 53 coordination numbers. The index did no better than predicting no change. No formation energy or thermal conductivity was compared.", "properties": {"Young's modulus": {"bar": "missed, with an error in a change of 31%, against a bar of 22% and 143% for predicting no change", "least_change_taken_as_resolved": "37%"}, "dielectric constant κ": {"bar": "missed, with an error in a change of 23%, against a bar of 15% and 40% for predicting no change", "least_change_taken_as_resolved": "27%"}, "mean bond length": {"bar": "missed, with an error in a change of 2.7% among films, against a bar of 2% and 22% for predicting no change", "least_change_taken_as_resolved": "4%"}, "mean coordination number": {"bar": "missed, with an error in a change of 13% (15% among films), against a bar of 10% and 69% for predicting no change", "least_change_taken_as_resolved": "17%"}}, "failed": {"refractive index": "an error in a change of 76%, against a bar of 3.5% and 18% for predicting no change"}}, "atoms_in_the_cell": {"C": 100, "H": 10}, "density_g_per_cm3": 3.035, "youngs_modulus_gpa": 668.287, "mean_coordination": 3.68, "mean_bond_length_angstrom": 1.514, "formation_energy_ev_per_atom": 0.573, "pressure_gpa": 15.195, "bulk_modulus_gpa": 348.143, "shear_modulus_gpa": 283.155, "hse06_gap_between_levels_at_gamma_ev": 0.356, "failures": ["It gave no response to a field. Its gap in r²SCAN is under 0.25 eV, which is too narrow for a finite field."], "structure_from_the_learned_potential": {"cubic_cell_side_angstrom": 8.718, "positions_angstrom": {"C": [[2.448, 0.616, 8.069], [8.247, 3.177, 7.418], [8.447, 7.205, 8.42], [2.304, 3.998, 4.861], [2.367, 0.364, 5.521], [4.682, 4.727, 0.737], [0.364, 0.748, 6.638], [3.577, 3.817, 0.663], [0.151, 4.266, 6.955], [3.628, 7.371, 2.992], [0.423, 5.214, 0.987], [4.792, 6.382, 4.823], [3.49, 2.821, 8.433], [1.285, 3.943, 0.984], [7.008, 3.824, 1.115], [1.416, 0.154, 4.371], [6.283, 8.155, 8.57], [4.953, 6.663, 2.434], [2.076, 7.0, 8.546], [4.524, 0.716, 4.041], [0.16, 8.542, 0.132], [1.922, 5.086, 3.933], [0.339, 2.725, 2.857], [4.515, 2.537, 7.382], [5.859, 2.989, 7.934], [1.213, 6.17, 5.951], [6.314, 1.853, 0.229], [8.618, 0.272, 1.679], [8.586, 2.294, 8.509], [3.68, 0.229, 2.83], [5.419, 2.756, 5.064], [6.537, 1.98, 5.773], [3.463, 7.02, 4.545], [0.305, 6.076, 2.349], [4.823, 8.372, 0.403], [5.679, 6.917, 3.722], [2.773, 5.108, 2.691], [8.334, 0.871, 7.922], [6.26, 3.969, 2.407], [7.06, 6.973, 8.41], [7.612, 7.945, 5.447], [2.351, 2.059, 8.526], [5.442, 1.656, 1.465], [3.949, 7.488, 6.914], [7.659, 6.694, 2.466], [4.093, 4.529, 3.211], [2.048, 0.743, 2.925], [6.862, 5.513, 8.581], [0.845, 6.168, 8.468], [4.788, 7.026, 0.992], [5.291, 7.017, 6.158], [2.526, 4.221, 1.478], [4.593, 1.03, 6.865], [4.318, 6.068, 0.196], [6.044, 0.772, 6.553], [5.913, 2.4, 2.711], [5.787, 8.437, 4.124], [1.692, 0.634, 6.757], [6.185, 8.248, 5.676], [1.198, 2.719, 0.242], [0.498, 5.104, 3.688], [8.169, 1.761, 2.113], [5.058, 4.93, 2.194], [5.928, 4.274, 0.048], [1.291, 7.46, 3.987], [3.811, 3.049, 3.413], [7.68, 1.699, 4.785], [8.541, 0.479, 5.264], [6.824, 0.18, 3.203], [4.909, 2.177, 3.762], [7.147, 1.586, 3.222], [3.325, 6.599, 7.939], [4.207, 3.055, 6.0], [6.889, 3.079, 6.823], [6.977, 6.194, 3.722], [8.044, 4.785, 5.947], [0.026, 5.712, 5.125], [1.345, 7.164, 2.536], [5.987, 4.145, 4.794], [6.817, 4.283, 5.967], [2.107, 6.38, 4.698], [2.642, 6.578, 2.286], [3.364, 8.004, 5.64], [8.461, 3.913, 3.437], [3.634, 4.355, 5.602], [1.681, 8.407, 0.282], [4.648, 4.931, 4.631], [7.794, 4.904, 0.617], [1.351, 8.578, 1.89], [3.866, 0.634, 5.434], [4.577, 0.633, 1.553], [6.777, 0.682, 7.995], [7.552, 2.433, 0.875], [2.54, 2.888, 3.917], [7.646, 8.171, 2.436], [3.976, 0.045, 7.814], [1.617, 2.159, 3.195], [6.976, 4.466, 3.592], [7.796, 6.733, 4.827], [1.196, 5.238, 7.237]], "H": [[0.97, 7.156, 6.342], [5.885, 6.322, 6.725], [2.709, 6.644, 1.183], [8.332, 2.55, 4.898], [3.406, 2.398, 5.71], [7.017, 6.366, 1.67], [2.144, 4.806, 7.526], [0.235, 7.312, 4.202], [1.522, 3.72, 5.562], [3.486, 5.046, 6.427]]}}, "structure_relaxed_by_dft": {"cubic_cell_side_angstrom": 8.718, "positions_angstrom": {"C": [[2.455, 0.635, 8.052], [8.237, 3.168, 7.411], [8.451, 7.204, 8.418], [2.296, 4.013, 4.871], [2.38, 0.363, 5.513], [4.674, 4.71, 0.738], [0.385, 0.775, 6.633], [3.57, 3.801, 0.666], [0.137, 4.262, 6.957], [3.636, 7.348, 2.988], [0.428, 5.218, 1.0], [4.787, 6.39, 4.832], [3.491, 2.821, 8.424], [1.287, 3.946, 0.984], [7.012, 3.818, 1.117], [1.441, 0.15, 4.365], [6.291, 8.148, 8.57], [4.963, 6.637, 2.42], [2.064, 7.014, 8.502], [4.527, 0.703, 4.02], [0.166, 8.541, 0.118], [1.916, 5.097, 3.938], [0.355, 2.712, 2.854], [4.521, 2.544, 7.379], [5.86, 2.984, 7.944], [1.217, 6.166, 5.963], [6.322, 1.84, 0.222], [8.632, 0.267, 1.679], [8.588, 2.294, 8.504], [3.686, 0.207, 2.822], [5.401, 2.766, 5.053], [6.53, 1.987, 5.766], [3.463, 7.022, 4.549], [0.299, 6.078, 2.355], [4.828, 8.366, 0.389], [5.668, 6.923, 3.72], [2.768, 5.107, 2.705], [8.342, 0.879, 7.922], [6.25, 3.97, 2.406], [7.062, 6.971, 8.401], [7.632, 7.955, 5.441], [2.359, 2.053, 8.529], [5.443, 1.647, 1.456], [3.966, 7.518, 6.94], [7.668, 6.703, 2.498], [4.086, 4.539, 3.232], [2.066, 0.718, 2.926], [6.854, 5.511, 8.605], [0.848, 6.149, 8.504], [4.773, 7.007, 0.952], [5.298, 7.036, 6.169], [2.527, 4.195, 1.504], [4.607, 1.045, 6.861], [4.294, 6.03, 0.172], [6.055, 0.781, 6.549], [5.907, 2.409, 2.694], [5.78, 8.444, 4.115], [1.71, 0.664, 6.747], [6.183, 8.268, 5.636], [1.21, 2.721, 0.244], [0.493, 5.107, 3.7], [8.182, 1.75, 2.108], [5.051, 4.938, 2.201], [5.929, 4.27, 0.063], [1.288, 7.454, 3.983], [3.787, 3.054, 3.42], [7.67, 1.701, 4.777], [8.549, 0.49, 5.277], [6.827, 0.184, 3.201], [4.894, 2.169, 3.73], [7.152, 1.59, 3.228], [3.31, 6.569, 7.895], [4.205, 3.066, 6.005], [6.879, 3.079, 6.823], [6.966, 6.19, 3.754], [8.03, 4.787, 5.954], [0.03, 5.715, 5.125], [1.353, 7.159, 2.526], [5.97, 4.154, 4.791], [6.795, 4.299, 5.986], [2.105, 6.387, 4.703], [2.65, 6.564, 2.272], [3.376, 8.012, 5.641], [8.459, 3.91, 3.446], [3.627, 4.37, 5.615], [1.682, 8.405, 0.226], [4.645, 4.941, 4.648], [7.801, 4.901, 0.626], [1.357, 8.565, 1.879], [3.874, 0.642, 5.423], [4.591, 0.611, 1.55], [6.785, 0.685, 7.976], [7.557, 2.426, 0.873], [2.525, 2.887, 3.963], [7.646, 8.176, 2.439], [3.982, 0.066, 7.812], [1.624, 2.15, 3.213], [6.953, 4.473, 3.602], [7.768, 6.712, 4.878], [1.197, 5.223, 7.245]], "H": [[0.977, 7.149, 6.362], [5.894, 6.329, 6.729], [2.747, 6.635, 1.196], [8.334, 2.55, 4.889], [3.4, 2.407, 5.729], [7.009, 6.351, 1.722], [2.136, 4.761, 7.524], [0.242, 7.341, 4.161], [1.515, 3.747, 5.579], [3.468, 5.057, 6.45]]}}, "run_times": ["melt and quenches on learned NEPs in LAMMPS, and an anneal on PET-MAD-S 1.6, 6 runs (108 to 110 atoms): 6,475 to 7,751 s each on 4 vCPUs (AMD EPYC).", "r²SCAN+rVV10 relaxation in VASP, 5 runs (108 to 110 atoms): 285 to 492 s each on 16 vCPUs (AMD EPYC).", "r²SCAN response to a field in VASP, 2 runs (108 to 109 atoms): 639 to 657 s each on 16 vCPUs (AMD EPYC, Intel Xeon).", "r²SCAN+rVV10 force constants in VASP, with no result: 341 s on 16 vCPUs (AMD EPYC).", "r²SCAN+rVV10 elastic constants in VASP, 5 runs (108 to 110 atoms): 563 to 828 s each on 16 vCPUs (AMD EPYC, Intel Xeon).", "HSE06 levels in VASP, 4 runs (108 to 110 atoms): 57 to 258 s each on 16 vCPUs (AMD EPYC, Intel Xeon).", "r²SCAN optical spectrum in VASP, 4 runs (108 to 110 atoms): 280 to 516 s each on 16 vCPUs (AMD EPYC).", "r²SCAN+rVV10 force constants in VASP (109 atoms): 329 s on 16 vCPUs (Intel Xeon).", "r²SCAN response to a field in VASP, with no result, 2 runs: 34 to 49 s each on 16 vCPUs (Intel Xeon)."]}